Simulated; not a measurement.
{"formula": "SrCa7Mn7TiO21", "space_group": "P1", "property": "relaxed structure and formation energy", "method": {"name": "r²SCAN+U (U = 1.7 eV on Mn and 1.4 eV on Ti)", "program": "dft", "known_error": "On oxides and halides with a U in our tests, it missed measured formation enthalpies by 0.03 eV per atom and volumes by 1% on average. Its competing phases and elements may have used any of our builds. Put on one zero, their energies agreed within 0.13 meV per atom in nine of ten, but about one magnetic run in fifty ended in another state."}, "notes": ["The hull is built from a list of measured and predicted phases of these elements, in the same method. Most of those were relaxed by a learned potential and then loosely by DFT, which in a few left the potential's cell as it was.", "The energies of the metals with a U, and of O₂, F₂ and Cl₂, each have a shift that is fitted to measured formation enthalpies.", "The states at the Fermi level are averaged over about 0.1 eV.", "A label such as Ca1 counts that element's sites, in the structure's order.", "The formation energy is relative to fcc Sr (ferromagnetic in r²SCAN, unlike the real metal; the moments lower that metal by about 8 meV per Sr atom), fcc Ca, Mn's fitted energy, Ti's fitted energy and O₂'s fitted energy.", "r²SCAN+U can choose the wrong magnetic order, or give one to a crystal that really has none."], "caution": "Some of these results are doubtful; see the notes after them.", "values": {"formation_energy_eV_per_atom": -2.655, "energy_above_hull_meV_per_atom": 97, "band_gap_eV": 0.0, "states_at_fermi_level_per_eV_per_atom": 0.08, "unenhanced_sommerfeld_coefficient_mJ_per_K2_per_mol_of_atoms": 0.19, "density_g_per_cm3": 4.24, "volume_Å3_per_atom": 12.03, "magnetic_order": "ferrimagnetic", "kind_of_order_is_decided_in_this_method": false, "net_moment_μB_per_formula_unit": 19.0, "dimensions_of_bonding": 3, "is_polar": true, "nearest_neighbours_Å": {"Ti–O": 1.79, "Mn–O": 1.88, "Ca–O": 2.25, "Sr–O": 2.48}, "neighbours": {"Sr": "10 O at 2.48 to 3.20 Å", "Ca1": "10 O at 2.32 to 3.20 Å and 4 Mn (1 at 3.07, 2 at 3.16 and 1 at 3.19 Å) [1 more O at 3.57 Å]", "Ca2 and Ca7": "7 O at 2.25 to 2.58 Å [1 more O at 2.95 to 3.00 Å]", "Ca3": "10 O at 2.40 to 3.14 Å and 1 Mn at 2.98 Å [2 more O at 3.67 to 3.70 Å]", "Ca4": "7 O (6 at 2.28 to 2.46 and 1 at 2.89 Å) [1 more O at 2.99 Å]", "Ca5": "10 O at 2.30 to 3.18 Å", "Ca6": "9 O at 2.34 to 3.01 Å [2 more O at 3.28 to 3.29 Å]", "Mn1, Mn2 and Mn6": "5 O at 1.90 to 2.09 Å [distorted MnO₅ square pyramid]", "Mn3 and Mn7": "6 O at 1.88 to 2.01 Å [MnO₆ octahedron, angles 85 to 95°]", "Mn4": "5 O (4 at 1.92 and 1 at 1.93 Å) [MnO₅ square pyramid]", "Mn5": "6 O (4 at 1.94 to 1.96 and 2 at 2.33 to 2.36 Å) [MnO₆ octahedron, uneven bonds, angles 75 to 104°]", "Ti": "4 O at 1.79 Å [TiO₄ tetrahedron, angles 104 to 117°]", "O1": "2 Mn at 1.93 and 1.96 Å (161° apart), 2 Ca at 2.37 and 2.39 Å and 1 Sr at 3.12 Å", "O2 and O20": "2 Mn at 1.92 to 1.95 Å (162 to 164° apart), 3 Ca (2 at 2.32 to 2.53 and 1 at 2.97 to 3.09 Å) and 1 Sr at 2.63 to 2.78 Å", "O3": "1 Ti at 1.79 Å, 1 Ca at 2.25 Å, 1 Mn at 2.36 Å and 1 Sr at 2.50 Å", "O4 and O5": "2 Mn at 1.91 to 1.99 Å (158 to 167° apart), 3 Ca (1 at 2.52 and 2 at 2.83 to 3.04 Å) and 1 Sr at 2.53 to 2.55 Å", "O6 and O10": "1 Ti at 1.79 Å, 1 Mn at 2.09 to 2.33 Å and 2 Ca at 2.28 to 2.46 Å", "O7": "1 Ti at 1.79 Å, 1 Mn at 2.05 Å (Ti–O–Mn 155°), 3 Ca (1 at 2.44, 1 at 2.54 and 1 at 3.18 Å) and 1 Sr at 3.20 Å", "O8, O11 and O13": "2 Mn at 1.92 to 1.95 Å (151 to 161° apart) and 3 Ca at 2.31 to 2.59 Å", "O9, O12 and O19": "2 Mn at 1.90 to 1.97 Å (153 to 158° apart) and 3 Ca (2 at 2.35 to 2.50 and 1 at 2.88 to 2.95 Å)", "O14 and O15": "2 Mn at 1.92 to 1.98 Å (157 to 159° apart) and 4 Ca (3 at 2.31 to 2.54 and 1 at 2.83 to 2.87 Å)", "O16": "2 Mn at 1.88 and 1.95 Å (158° apart), 1 Ca at 2.30 Å and 1 Sr at 2.48 Å", "O17": "2 Mn at 1.96 and 1.97 Å (168° apart), 3 Ca (1 at 2.60, 1 at 2.71 and 1 at 2.87 Å) and 1 Sr at 2.78 Å", "O18": "2 Mn at 1.94 and 2.01 Å (161° apart) and 4 Ca (2 at 2.34 to 2.47 and 2 at 3.14 to 3.20 Å)", "O21": "2 Mn at 1.93 and 1.96 Å (164° apart), 3 Ca (1 at 2.37, 1 at 2.43 and 1 at 2.48 Å) and 1 Sr at 2.95 Å"}, "shortest_distances_of_other_pairs_Å": {"Sr–Mn": 3.22, "Ca–Ti": 3.4, "Ca–Ca": 3.45, "Sr–Ti": 3.45, "Mn–Ti": 3.49, "Sr–Ca": 3.67, "Mn–Mn": 3.76}, "lowest_mixture_of_other_formulas": [{"formula": "CaMn2O4", "space_group": "Pbcm", "share_of_atoms": 0.568, "formation_energy_eV_per_atom": -2.469}, {"formula": "Ca2MnO4", "space_group": "I4_1/acd", "share_of_atoms": 0.189, "formation_energy_eV_per_atom": -2.784, "structure_is_from": "the Materials Project"}, {"formula": "SrTiO3", "space_group": "I4/mcm", "share_of_atoms": 0.135, "formation_energy_eV_per_atom": -3.459, "structure_is_from": "the Materials Project"}, {"formula": "CaO", "space_group": "Fm-3m", "share_of_atoms": 0.108, "formation_energy_eV_per_atom": -3.293, "structure_is_from": "the Materials Project"}], "energy_above_that_mixture_meV_per_atom": 97}, "structure": {"cell": {"a": 7.605, "b": 7.645, "c": 7.656, "alpha": 90.49, "beta": 90.05, "gamma": 90.22}, "sites": [["Sr", "1a", -0.0032, -0.0049, 0.0039], ["Ca", "1a", 0.001, 0.5183, 0.0517], ["Ca", "1a", 0.5085, 0.5534, 0.5128], ["Ca", "1a", 0.5172, 0.5263, 0.0478], ["Ca", "1a", 0.5157, 0.0075, 0.4844], ["Ca", "1a", 0.5069, 0, 0.9949], ["Ca", "1a", 0.9731, 0.5156, 0.5012], ["Ca", "1a", 0.9965, 0.9735, 0.5066], ["Mn", "1a", 0.2517, 0.7377, 0.7557], ["Mn", "1a", 0.2584, 0.2687, 0.2554], ["Mn", "1a", 0.258, 0.7729, 0.2652], ["Mn", "1a", 0.752, 0.7541, 0.2628], ["Mn", "1a", 0.7537, 0.2384, 0.7508], ["Mn", "1a", 0.7549, 0.2597, 0.2609], ["Mn", "1a", 0.7515, 0.7475, 0.7631], ["Ti", "1a", 0.2516, 0.2815, 0.7663], ["O", "1a", 0.0083, 0.3036, 0.2731], ["O", "1a", 0.0021, 0.7571, 0.7277], ["O", "1a", 0.0531, 0.1606, 0.7286], ["O", "1a", 0.2103, 0.0236, 0.2603], ["O", "1a", 0.2259, 0.7565, 0.0079], ["O", "1a", 0.2406, 0.4845, 0.652], ["O", "1a", 0.2526, 0.3288, 0.9953], ["O", "1a", 0.2878, 0.8094, 0.5162], ["O", "1a", 0.3021, 0.5219, 0.2822], ["O", "1a", 0.4554, 0.1699, 0.7284], ["O", "1a", 0.5006, 0.7246, 0.7964], ["O", "1a", 0.508, 0.209, 0.2479], ["O", "1a", 0.5088, 0.8108, 0.2283], ["O", "1a", 0.713, 0.508, 0.2937], ["O", "1a", 0.7264, 0.7909, 0.5103], ["O", "1a", 0.7404, 0.9899, 0.8039], ["O", "1a", 0.7646, 0.2749, 0.0049], ["O", "1a", 0.7536, 0.4887, 0.7137], ["O", "1a", 0.764, 0.1904, 0.499], ["O", "1a", 0.7811, 0.725, 0.0147], ["O", "1a", 1.004, 0.7388, 0.2902]], "relaxed_in": "r²SCAN+U (U = 1.7 eV on Mn and 1.4 eV on Ti)", "before_relaxation": {"source": "a calculated one from the Materials Project", "space_group": "P1", "cell": {"a": 7.78, "b": 7.783, "c": 7.797, "alpha": 90.51, "beta": 90.17, "gamma": 90.26}, "sites": [["Sr", "1a", 0, 0, 0], ["Ca", "1a", 0.0114, 0.5287, 0.0473], ["Ca", "1a", 0.5014, 0.5564, 0.5188], ["Ca", "1a", 0.503, 0.5439, 0.047], ["Ca", "1a", 0.5164, 0.0061, 0.482], ["Ca", "1a", 0.52, 0.0223, 0.9949], ["Ca", "1a", 0.9814, 0.5173, 0.5057], ["Ca", "1a", 0.9949, 0.9674, 0.5118], ["Mn", "1a", 0.2526, 0.7415, 0.7579], ["Mn", "1a", 0.254, 0.2727, 0.2575], ["Mn", "1a", 0.2555, 0.7789, 0.2676], ["Mn", "1a", 0.7492, 0.7467, 0.2628], ["Mn", "1a", 0.7505, 0.2376, 0.7443], ["Mn", "1a", 0.7502, 0.2699, 0.2608], ["Mn", "1a", 0.7515, 0.7446, 0.7633], ["Ti", "1a", 0.2582, 0.2781, 0.7659], ["O", "1a", 0.0025, 0.3231, 0.2638], ["O", "1a", 0.004, 0.7532, 0.7268], ["O", "1a", 0.0635, 0.1572, 0.7255], ["O", "1a", 0.1953, 0.0299, 0.2705], ["O", "1a", 0.2219, 0.7555, 0.0097], ["O", "1a", 0.2414, 0.4844, 0.662], ["O", "1a", 0.2625, 0.3133, 0.9948], ["O", "1a", 0.2918, 0.8094, 0.5183], ["O", "1a", 0.3031, 0.5232, 0.2825], ["O", "1a", 0.4632, 0.1769, 0.7186], ["O", "1a", 0.4998, 0.7272, 0.7997], ["O", "1a", 0.5042, 0.2085, 0.2586], ["O", "1a", 0.5208, 0.8243, 0.2203], ["O", "1a", 0.6969, 0.511, 0.2922], ["O", "1a", 0.7213, 0.7889, 0.5073], ["O", "1a", 0.7469, 0.9904, 0.801], ["O", "1a", 0.751, 0.2586, 0.0086], ["O", "1a", 0.7543, 0.486, 0.7066], ["O", "1a", 0.7724, 0.1819, 0.4891], ["O", "1a", 0.7863, 0.7213, 0.0168], ["O", "1a", 0.9916, 0.7339, 0.2946]]}}, "notes_on_the_results": {"notes": ["DFT reaches this structure both by itself and after a learned potential has taken the relaxation's first steps. No distortion of lower symmetry was looked for, except any that an order of spins or orbitals brings, so the crystal may be unstable against one.", "Through its 10 O, Sr shares faces with 4 Ca and 4 Mn, edges with 2 Ca, 3 Mn and 1 Ti, and corners with 8 Ca. Through its 7 to 10 O, each Ca shares faces with 0 to 2 Sr, 1 to 4 Ca and 1 to 5 Mn, edges with 0 to 2 Sr, 0 to 4 Ca, 2 to 4 Mn and 0 to 1 Ti, and corners with 0 to 4 Sr, 5 to 9 Ca, 0 to 3 Mn and 0 to 1 Ti. Through its 5 to 6 O, each Mn shares faces with 0 to 1 Sr and 1 to 5 Ca, edges with 0 to 1 Sr and 1 to 5 Ca, and corners with 0 to 2 Ca, 4 to 6 Mn (Mn–O–Mn 151 to 168°) and 0 to 2 Ti. Through its 4 O, Ti shares edges with 1 Sr and 1 Ca, and corners with 6 Ca and 4 Mn.", "No other structure of this formula was found to lie lower.", "The magnetic order is undecided, since the lowest states are too close to rank with confidence.", "Against the structure on which the magnetic orders were first compared, the lowest one's relaxation shifts atoms by up to 0.15 Å.", "Occupations of the d shells' natural orbitals, out of 1 for each spin, with U = 1.7 eV on Mn and 1.4 eV on Ti: Mn1, majority 1.00, 0.99, 0.98, 0.96, 0.55 and minority 0.23, 0.12, 0.10, 0.09, 0.08; Mn2, majority 1.00, 0.99 × 2, 0.96, 0.51 and minority 0.24, 0.13, 0.10, 0.09, 0.08; Mn3, majority 1.00, 0.99 × 2, 0.61, 0.60 and minority 0.25, 0.24, 0.11 × 2, 0.10; Mn4, majority 1.00, 0.99 × 2, 0.91, 0.55 and minority 0.23, 0.20, 0.10 × 3. Other sites are left out.", "The electrons with a U may settle in several states, and this is the lowest that a search found in this cell.", "The crystal comes out as a metal with its U, which suits insulators: a U favours moments, and an order of charges or orbitals that would open a gap can be missed."]}, "run_times": {"relaxation_and_ground_state": ["The learned potential PET-OMat, first guess at the structure, which DFT may not use (37 atoms): 19 s on 4 vCPUs (Intel Xeon).", "r²SCAN+U single point, 81 runs (spin-polarised): from 20 s (37 atoms, 16 k-points, light settings) to 7.2 min (74 atoms, 100 k-points) on 16 vCPUs (AMD EPYC), summing to 2.2 h.", "r²SCAN+U search for the lowest filling of the orbitals, 2 runs (37 atoms, 8 k-points, spin-polarised, light settings): 82 s to 16 min each on 4 vCPUs (Intel Xeon).", "r²SCAN+U search for the lowest filling of the orbitals (37 atoms, 8 k-points, spin-polarised, light settings): 3.1 min on 16 vCPUs (AMD EPYC).", "r²SCAN+U relaxation, 8 runs (spin-polarised): from 1.7 min (37 atoms, 36 k-points, 7 steps) to 8.0 min (37 atoms, 200 k-points, 5 steps) on 16 vCPUs (AMD EPYC), summing to 42 min.", "r²SCAN+U single point with band energies, 2 runs (37 atoms, 200 k-points, spin-polarised): 3.9 min (bands at 21 k-points) and 9.0 min (bands at 220 k-points) on 16 vCPUs (AMD EPYC).", "Together these used 51 vCPU-hours."]}}